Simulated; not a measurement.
{"material": "amorphous Mo₃₈Si₃₁W₁₈Ni₁₃", "family": "amorphous metals", "design": {"base": "Mo", "second": "Ni", "second_percent": 13, "third": "W", "third_percent": 18, "fourth": "Si", "fourth_percent": 31}, "nominal_atomic_percent": {"Mo": 38.0, "Ni": 13.0, "Si": 31.0, "W": 18.0}, "method": "One cell of this glass, which learned potentials quenched from the melt and DFT then relaxed. One cell's values scatter about the glass's. So fast a quench leaves more disorder than a real glass has, and the composition may really crystallise or unmix. VASP then calculated the cells in r²SCAN at one k-point, without spin. A cell counts as relaxed if no force is over 0.15 eV/Å. For the moduli, our DFT code relaxed the atoms of this cell further, to a tolerance of 0.01 eV/Å, in r²SCAN at one k-point, at VASP's volume and with spin treated as in VASP. No atom moved by more than 0.05 Å. Our DFT code then relaxed the atoms again under each of six strains, at ±1%. A cell gives no moduli if an atom then moves by over 0.15 Å. One k-point is coarse for a metal, so a finer mesh could move the moduli either way. The moduli are Voigt's averages, an upper bound. Neighbours are counted within the mean of their solid-angle shells, and their means are over the atoms. The mean bond length averages each kind of bond's median. The formation energy is from the elements' crystals and molecules, whose runs had their own cutoff and k-meshes, with no correction.", "check_against_measurements": {"summary": "Against measurements on amorphous metals, this method's mean error, and its root-mean-square error in a change, were: density 3% high and 9% (31 cases); Young's modulus 9% low and 17% (58 cases, and 2 with no value). Over amorphous materials of all sorts, they were 1% high and 2% for 50 bond lengths, and 1% high and 13% for 53 coordination numbers. No formation energy or thermal conductivity was compared. Magnetisations were compared almost only for alloys rich in Fe, Co and Ni. The spins start parallel, so a dilute alloy can keep a moment here and really be no ferromagnet, as Co₄₅Y₅₅ did, with 0.12 T. Moduli for which DFT relaxed the atoms under strain, as here, weren't compared with measurements. In those that were, a learned potential proposed how the atoms shift, which relaxes them less fully, and so gives stiffer values. So this record's method is probably further below measured moduli, on average, than that comparison shows.", "properties": {"density": {"bar": "missed, with an error in a change of 9%, against a bar of 5.5% and 80% for predicting no change", "least_change_taken_as_resolved": "10%"}, "Young's modulus": {"bar": "unchecked", "least_change_taken_as_resolved": "22%"}}}, "atoms_in_the_cell": {"Mo": 38, "Ni": 13, "Si": 31, "W": 18}, "density_g_per_cm3": 10.033, "youngs_modulus_gpa": 202.811, "mean_coordination": 12.18, "mean_bond_length_angstrom": 2.736, "formation_energy_ev_per_atom": -0.069, "bulk_modulus_gpa": 229.332, "shear_modulus_gpa": 74.97, "failures": [], "structure_from_the_learned_potential": {"cubic_cell_side_angstrom": 11.261, "positions_angstrom": {"Mo": [[5.045, 3.564, 0.091], [2.805, 9.857, 7.823], [11.186, 5.016, 9.215], [9.123, 9.264, 8.77], [0.294, 6.422, 4.183], [2.905, 1.904, 3.754], [4.286, 5.761, 9.363], [7.885, 6.2, 6.704], [2.296, 2.515, 6.329], [4.239, 6.06, 1.151], [6.472, 7.514, 8.734], [0.594, 0.656, 4.242], [4.813, 3.673, 5.052], [4.887, 8.558, 2.615], [7.227, 9.673, 1.612], [9.922, 9.341, 0.531], [3.425, 1.439, 1.129], [7.256, 3.311, 6.596], [2.357, 7.677, 3.013], [9.059, 5.514, 0.21], [5.191, 11.241, 3.173], [2.565, 10.315, 2.689], [7.844, 3.19, 0.867], [10.416, 6.95, 7.033], [9.477, 4.63, 4.945], [1.76, 6.933, 8.124], [8.981, 2.531, 9.161], [7.134, 4.436, 9.051], [0.418, 0.278, 1.367], [10.24, 10.104, 6.05], [6.692, 6.766, 1.871], [5.307, 1.085, 5.447], [7.888, 0.257, 6.427], [10.56, 2.73, 11.22], [5.751, 10.041, 7.725], [4.784, 0.337, 9.706], [7.434, 2.533, 4.183], [9.822, 2.165, 2.72]], "Ni": [[3.427, 5.075, 6.782], [2.475, 6.791, 5.45], [7.672, 0.32, 9.036], [6.012, 1.061, 0.723], [8.521, 9.707, 4.119], [3.236, 8.545, 0.677], [5.974, 4.435, 2.653], [3.558, 3.987, 2.453], [0.037, 7.021, 1.457], [0.526, 3.345, 4.335], [8.034, 8.792, 6.517], [7.049, 7.659, 4.295], [2.243, 1.01, 8.693]], "Si": [[6.363, 5.721, 10.929], [0.888, 0.317, 6.907], [6.014, 7.811, 6.245], [1.827, 5.425, 2.048], [6.231, 1.409, 7.803], [8.175, 4.873, 2.687], [7.108, 9.918, 10.278], [9.513, 4.353, 7.461], [6.67, 2.107, 10.11], [3.938, 7.501, 7.232], [4.707, 10.44, 0.872], [3.961, 0.755, 7.402], [5.299, 2.382, 2.628], [1.522, 1.662, 10.731], [0.352, 9.079, 8.018], [6.448, 9.982, 5.042], [9.455, 7.754, 4.909], [2.228, 4.296, 8.47], [9.512, 10.821, 2.398], [8.122, 7.795, 11.09], [3.565, 8.316, 9.547], [9.193, 0.607, 4.476], [2.879, 11.158, 5.218], [5.603, 5.193, 7.149], [1.067, 8.972, 0.849], [7.509, 0.912, 2.319], [2.469, 4.594, 4.554], [0.262, 5.045, 0.277], [9.822, 0.409, 8.071], [6.847, 5.172, 4.684], [8.852, 6.436, 9.041]], "W": [[5.528, 8.164, 11.112], [10.558, 4.677, 2.474], [2.008, 6.677, 10.829], [10.212, 2.236, 6.091], [0.675, 4.819, 6.491], [2.529, 3.969, 10.987], [1.333, 9.111, 5.503], [4.1, 8.976, 5.121], [0.08, 10.959, 9.967], [0.222, 2.517, 8.411], [4.603, 6.272, 3.968], [9.022, 7.568, 2.414], [4.527, 3.118, 8.386], [10.876, 7.67, 10.04], [2.577, 10.584, 10.741], [11.201, 9.124, 3.244], [1.204, 2.821, 1.883], [8.825, 0.629, 0.152]]}}, "structure_relaxed_by_dft": {"cubic_cell_side_angstrom": 11.244, "positions_angstrom": {"Mo": [[5.092, 3.66, 0.119], [2.68, 9.983, 7.988], [11.198, 4.977, 9.178], [9.125, 9.295, 8.748], [0.307, 6.309, 4.211], [2.915, 1.942, 3.723], [4.239, 5.85, 9.324], [7.921, 6.164, 6.699], [2.286, 2.459, 6.264], [4.217, 6.085, 1.107], [6.548, 7.522, 8.624], [0.564, 0.638, 4.145], [4.76, 3.653, 4.988], [4.969, 8.539, 2.644], [7.176, 9.737, 1.56], [9.986, 9.34, 0.434], [3.431, 1.42, 1.169], [7.245, 3.235, 6.616], [2.385, 7.649, 3.115], [9.073, 5.628, 0.214], [5.173, 11.207, 3.157], [2.622, 10.31, 2.659], [7.841, 3.274, 0.839], [10.375, 6.92, 7.028], [9.484, 4.689, 4.908], [1.821, 6.86, 8.148], [8.938, 2.555, 9.172], [7.159, 4.439, 9.075], [0.388, 0.268, 1.359], [10.204, 10.056, 6.03], [6.657, 6.802, 1.747], [5.226, 1.125, 5.437], [7.88, 0.244, 6.414], [10.49, 2.746, 11.199], [5.73, 9.951, 7.75], [4.793, 0.233, 9.699], [7.361, 2.49, 4.196], [9.784, 2.087, 2.671]], "Ni": [[3.426, 4.987, 6.744], [2.511, 6.842, 5.568], [7.673, 0.345, 9.018], [6.018, 1.033, 0.713], [8.426, 9.653, 4.109], [3.24, 8.501, 0.798], [5.957, 4.486, 2.656], [3.545, 4.038, 2.443], [0.035, 6.967, 1.485], [0.495, 3.31, 4.336], [7.972, 8.748, 6.493], [7.379, 7.134, 4.248], [2.425, 1.347, 8.86]], "Si": [[6.346, 5.841, 10.8], [0.907, 0.321, 6.88], [6.024, 7.679, 5.966], [1.778, 5.41, 2.094], [6.173, 1.329, 7.789], [8.114, 4.989, 2.71], [7.079, 9.982, 10.259], [9.503, 4.306, 7.43], [6.588, 2.11, 10.089], [4.005, 7.719, 7.359], [4.691, 10.41, 0.842], [3.919, 0.738, 7.405], [5.307, 2.412, 2.589], [1.435, 1.665, 10.8], [0.346, 8.994, 8.037], [6.391, 10.006, 5.063], [9.546, 7.77, 4.88], [2.252, 4.156, 8.414], [9.464, 10.708, 2.372], [8.077, 7.885, 10.996], [3.315, 8.33, 9.64], [9.15, 0.568, 4.439], [2.858, 11.203, 5.184], [5.593, 5.167, 7.153], [1.085, 8.905, 0.933], [7.499, 0.927, 2.31], [2.44, 4.678, 4.546], [0.27, 4.984, 0.281], [9.774, 0.434, 8.03], [6.843, 4.971, 4.765], [8.845, 6.445, 9.039]], "W": [[5.445, 8.238, 10.893], [10.46, 4.587, 2.427], [2.004, 6.608, 10.908], [10.183, 2.195, 6.069], [0.678, 4.781, 6.491], [2.57, 3.906, 10.901], [1.366, 9.161, 5.532], [4.054, 9.012, 5.203], [0.191, 10.986, 9.724], [0.196, 2.445, 8.418], [4.687, 6.31, 4.06], [9.016, 7.679, 2.34], [4.598, 3.127, 8.45], [10.87, 7.523, 10.067], [2.52, 10.568, 10.796], [11.202, 9.107, 3.257], [1.201, 2.84, 1.897], [8.776, 0.613, 0.13]]}}, "run_times": ["tight r²SCAN relaxation in our DFT code, 6 runs (100 atoms): 26 to 75 s each on 16 vCPUs (AMD EPYC, Intel Xeon).", "r²SCAN relaxations in our DFT code at a strain of each sign, 36 runs (100 atoms): 56 to 215 s each on 16 vCPUs (AMD EPYC, Intel Xeon)."]}